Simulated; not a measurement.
{"series": "Permittivity and gap: perovskite AZrO₃ with 2 Sn for Zr in 8 formula units, with its cations in a quasi-random order, stress-free", "what_changes": "A", "about": "These values are gathered from the members' own records, and the series may have further members that aren't given here. A pair of members is compared in the methods that have both. The methods disagree on it if two put it in opposite orders, each by more than any stated margin, and it's otherwise too close to tell if one is within that margin. Signs are counted likewise. A percentage is null where the mean size is within the margin. Agreement between methods doesn't show that they're right.", "quantities": [{"quantity": "1000 over the mean static permittivity", "methods_and_checks": ["DFT in VASP at 0 K, in small ordered cells, from structures that the learned potential PET-MAD proposed. Each functional has its own relaxations. A ferroelectric cell's permittivity is that of one frozen domain. So a dopant or strain that makes it more polar can lower it here, and yet raise it at room temperature, by bringing the Curie point nearer. No such permittivity has a check against measurements. Of the checks against measurements that bear on such cells, r²SCAN+rVV10 passed 2 and missed 1, as the members' records say. It missed the check of changes with doping and alloying. A doped cell is one arrangement in one shape of cell, either of which can decide the sign of a change."], "members": [{"member": "Ba", "note": "As the cell repeats, its added Sn atoms form endless rows of sites under 4 Å apart. Its own record lists a doubt.", "r²SCAN+rVV10": 27.8, "PBEsol": 24.4, "LDA": 27.2}, {"member": "Sr", "note": "As the cell repeats, its added Sn atoms form endless rows of sites under 4 Å apart.", "r²SCAN+rVV10": 36.0, "PBEsol": 33.8, "LDA": 37.6}], "agreement": {"margin": 0.5, "all methods": {"on_each_member's_sign": {"agree": 2, "disagree": 0}, "on_each_pair's_order": {"agree": 1, "disagree": 0}}, "PBEsol against r²SCAN+rVV10": {"on_each_member's_sign": {"agree": 2, "disagree": 0}, "on_each_pair's_order": {"agree": 1, "disagree": 0}, "mean_difference": -2.8, "mean_absolute_difference_as_percent_of_the_mean_size": 8.8, "mean_absolute_difference_in_changes_between_members_as_percent_of_their_mean_size": 14.6}, "LDA against r²SCAN+rVV10": {"on_each_member's_sign": {"agree": 2, "disagree": 0}, "on_each_pair's_order": {"agree": 1, "disagree": 0}, "mean_difference": 0.5, "mean_absolute_difference_as_percent_of_the_mean_size": 3.4, "mean_absolute_difference_in_changes_between_members_as_percent_of_their_mean_size": 26.8}}}, {"quantity": "the permittivity between fields of ±1 MV/cm along the most polarisable axis", "methods_and_checks": ["DFT in VASP at 0 K, in small ordered cells, from structures that the learned potential PET-MAD proposed. Each functional has its own relaxations. For such cells it has no check against measurements. A doped cell is one arrangement in one shape of cell, either of which can decide the sign of a change."], "members": [{"member": "Ba", "note": "As the cell repeats, its added Sn atoms form endless rows of sites under 4 Å apart. Its own record lists a doubt.", "r²SCAN+rVV10": 38.3, "PBEsol": 43.9, "LDA": 39.5}, {"member": "Sr", "note": "As the cell repeats, its added Sn atoms form endless rows of sites under 4 Å apart.", "r²SCAN+rVV10": 30.1, "PBEsol": 33.5, "LDA": 29.5}], "agreement": {"margin": 1.1, "all methods": {"on_each_member's_sign": {"agree": 2, "disagree": 0}, "on_each_pair's_order": {"agree": 1, "disagree": 0}}, "PBEsol against r²SCAN+rVV10": {"on_each_member's_sign": {"agree": 2, "disagree": 0}, "on_each_pair's_order": {"agree": 1, "disagree": 0}, "mean_difference": 4.5, "mean_absolute_difference_as_percent_of_the_mean_size": 13.2, "mean_absolute_difference_in_changes_between_members_as_percent_of_their_mean_size": 26.8}, "LDA against r²SCAN+rVV10": {"on_each_member's_sign": {"agree": 2, "disagree": 0}, "on_each_pair's_order": {"agree": 1, "disagree": 0}, "mean_difference": 0.3, "mean_absolute_difference_as_percent_of_the_mean_size": 2.6, "mean_absolute_difference_in_changes_between_members_as_percent_of_their_mean_size": 22.0}}}, {"quantity": "the gap, in eV", "methods_and_checks": ["DFT in VASP at 0 K, in small ordered cells, from structures that the learned potential PET-MAD proposed. Each functional has its own relaxations, but for the hybrids and any G₀W₀, which are on the r²SCAN+rVV10 structures. Of the checks against measurements that bear on such cells, HSE06 passed 1 and missed none, as the members' records say. A doped cell is one arrangement in one shape of cell, either of which can decide the sign of a change."], "members": [{"member": "Ba", "note": "As the cell repeats, its added Sn atoms form endless rows of sites under 4 Å apart. Its own record lists a doubt.", "r²SCAN+rVV10": 3.89, "PBEsol": 3.33, "LDA": 3.48, "HSE06": 4.91, "dielectric-dependent hybrid": 5.27}, {"member": "Sr", "note": "As the cell repeats, its added Sn atoms form endless rows of sites under 4 Å apart.", "r²SCAN+rVV10": 4.32, "PBEsol": 3.57, "LDA": 3.81, "HSE06": 5.36, "dielectric-dependent hybrid": 5.81}], "agreement": {"margin": 0.02, "all methods": {"on_each_member's_sign": {"agree": 2, "disagree": 0}, "on_each_pair's_order": {"agree": 1, "disagree": 0}}, "PBEsol against r²SCAN+rVV10": {"on_each_member's_sign": {"agree": 2, "disagree": 0}, "on_each_pair's_order": {"agree": 1, "disagree": 0}, "mean_difference": -0.655, "mean_absolute_difference_as_percent_of_the_mean_size": 16.0, "mean_absolute_difference_in_changes_between_members_as_percent_of_their_mean_size": 44.2}, "LDA against r²SCAN+rVV10": {"on_each_member's_sign": {"agree": 2, "disagree": 0}, "on_each_pair's_order": {"agree": 1, "disagree": 0}, "mean_difference": -0.46, "mean_absolute_difference_as_percent_of_the_mean_size": 11.2, "mean_absolute_difference_in_changes_between_members_as_percent_of_their_mean_size": 23.3}, "HSE06 against r²SCAN+rVV10": {"on_each_member's_sign": {"agree": 2, "disagree": 0}, "on_each_pair's_order": {"agree": 1, "disagree": 0}, "mean_difference": 1.03, "mean_absolute_difference_as_percent_of_the_mean_size": 25.1, "mean_absolute_difference_in_changes_between_members_as_percent_of_their_mean_size": 4.7}, "dielectric-dependent hybrid against r²SCAN+rVV10": {"on_each_member's_sign": {"agree": 2, "disagree": 0}, "on_each_pair's_order": {"agree": 1, "disagree": 0}, "mean_difference": 1.43, "mean_absolute_difference_as_percent_of_the_mean_size": 35.0, "mean_absolute_difference_in_changes_between_members_as_percent_of_their_mean_size": 25.6}}}]}